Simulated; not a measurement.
{"formula": "HgPtCl5", "space_group": "C2/c", "property": "optical response and colour of a metal", "method": {"name": "r²SCAN+rVV10", "program": "dft", "known_error": "In our tests on 21 metals, its reflectance near 633 nm missed the measured one by 4 percentage points in the median, but by 19 to 28 in copper, TiN and AuAl₂, and in an earlier test by 38 in VN."}, "notes": ["The spectrum is that of independent particles, without local fields or spin–orbit coupling. The free electrons' damping isn't calculated, but taken as 0.1 eV. The transitions between bands are smeared by 0.1 eV, and their lifetimes, which would smooth peaks and dips, are left out.", "A reflectance is a flat surface's at normal incidence, and the colour is that of its mirror reflection in daylight. They and ε are means over polarisations. The film is free-standing and has that mean ε, and the sunlight is AM1.5G. The sphere is far smaller than the wavelength, and a value for a range is a mean over photon energy. The dip is the lowest clear local minimum from 390 to 750 nm, and its place is only rough.", "The lowest plasmon is taken as the first energy at which ε₁ rises through zero with an ε₂ under 2, or under 5 if that zero is sharp. The strongest peak of energy loss can lie far higher."], "caution": "Some of these results are doubtful; see the notes after them.", "values": {"unscreened_plasma_energy_of_free_electrons_eV": 2.0, "least_unscreened_plasma_energy_over_polarisations_eV": 0.07, "polarisation_of_plasmon_and_onset": "in the direction in which the crystal conducts best", "lowest_plasmon_eV": 1.76, "interband_onset_eV": null, "width_of_clear_window_above_plasmon_eV": 0.7, "reflectance_percent": {"450 nm": 20, "550 nm": 16, "633 nm": 14, "650 nm": 14}, "permittivity_at_633_nm": {"ε1": 4.8, "ε2": 0.74}, "dip_in_reflectance": {"wavelength_nm": 640, "reflectance_percent": 14}, "interband_ε2": {"0.5 eV": 0.25, "0.75 eV": 0.06, "1 eV": 0.04, "1.25 eV": 0.16, "1.5 eV": 0.35, "2 eV": 0.73, "3 eV": 2.8, "5 eV": 4.5}, "colour_CIELAB": {"L*": 47, "a*": -2, "b*": -7, "C*": 7}, "sunlight_absorbed_by_an_opaque_piece_percent": 72, "daylight_through_a_10_nm_film_percent": 83, "width_of_hyperbolic_range_eV": 1.35, "absorption_of_a_small_sphere_in_water_um2_per_um3": {"400 to 700 nm": 5.9, "700 to 1350 nm": 13}, "mean_interband_ε2_from_800_to_2500_nm": 0.14}, "structure": {"cell": {"a": 12.157, "b": 6.195, "c": 9.712, "beta": 111.47}, "sites": [["Hg", "4e", 0, 0.446, 0.25], ["Pt", "4a", 0, 0, 0], ["Cl", "4e", 0, 0.8613, 0.25], ["Cl", "8f", 0.117, 0.2946, 0.4999], ["Cl", "8f", 0.1644, 0.1999, 0.1418]], "relaxed_in": "r²SCAN+rVV10", "starting_structure": "a calculated one from the Alexandria database"}, "ground_state": {"method": "r²SCAN+rVV10", "program": "dft", "energy_above_hull_meV_per_atom": 87, "magnetic_order": "none"}, "notes_on_the_results": {"notes": ["The free electrons' plasma energy is 2.00 eV (3.5 along c, 0.2 along b and 0.1 perpendicular to the bc plane). The plasmon is given for light polarised in the direction in which the crystal conducts best. With the transitions between bands, the lowest plasmon lies at 1.76 eV, where that polarisation's ε₁ rises through zero and ε₂, with the free electrons' part, is 0.79.", "Up to 8 eV, the mean ε₂ of the transitions between bands has local peaks of 4.8 at 4.1 eV, 4.5 at 5.0 eV and 3.6 at 5.6 eV. For light polarised in the direction in which the crystal conducts best, the ε₂ of the transitions between bands is already over 1 at 0.3 eV, the lowest energy that is looked at, so no onset is given. But it falls under 1 higher up. Counting only energies below 5 eV, it stays there longest from 0.46 eV, and that stretch ends at 2.47 eV. It stays under 1 from the plasmon up to 2.47 eV, which is a clear window of 0.70 eV.", "At 633 nm, by axis, ε is 1.1 + 0.85i at 5° from c, 5.7 + 0.33i nearly perpendicular to the bc plane and 7.7 + 1.0i along b. Depending on the polarisation, the reflectance runs from 3 to 22%, a contrast of 19 points.", "Between 0.5 and 5 eV, a small sphere of it in water absorbs with its most prominent peak at 1.37 eV, where its cross-section for each volume is 68 μm² per μm³ and ε is −3.6 + 0.72i for the polarisation that absorbs most. The sphere's plasmon needs ε₁ near −3.5 and a small ε₂.", "From 0.3 eV, the lowest energy that is looked at, to 1.65 eV the crystal is hyperbolic: ε₁ is negative for one polarisation and positive for another, and in both larger in size than ε₂. The loss matters least at 0.99 eV, where ε is −12 + 1.3i along c and 5.2 + 0.02i perpendicular to the bc plane. Its upper end is set by the negative ε₁, and just beyond it ε is −0.73 + 0.77i at 4° from c.", "Local fields would change ε most for light polarised perpendicular to its layers. Its free electrons move almost only along one direction. Such a metal often opens a gap by a Peierls distortion, which needs a larger cell or less symmetry than the relaxation allows.", "The remaining notes are on the crystal's structure and ground state.", "The crystal's relaxation moved far from the starting structure.", "The ground state's bands, in r²SCAN+rVV10, touch or overlap only slightly, and that functional can close a real gap."]}, "run_times": {"this_property": ["r²SCAN+rVV10 single point with independent-particle optics (14 atoms, 192 k-points, 179 bands, k·p interpolation between the k-points): 29 s on 16 vCPUs (AMD EPYC)."]}}